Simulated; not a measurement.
{"formula": "MgF2", "space_group": "P4_2/mnm", "property": "relaxed structure and ground state", "method": {"name": "revPBE", "program": "dft", "in_general": "The crystal is relaxed with density functional theory in a plane-wave PAW code, using revPBE, a GGA functional, with spin. DFT starts from a learned potential's guess (PET-MAD or PET-OMat) where that lies near the starting structure, and from the starting structure too where the guess goes far. A few collinear magnetic orders are tried wherever a moment survives, and the relaxation keeps the starting symmetry unless such an order lowers it. All this is at 0 K, for perfectly ordered crystals, without zero-point energy, spin–orbit coupling, a Hubbard U or long-range dispersion forces."}, "values": {"volume_Å3_per_atom": 11.82, "density_g_per_cm3": 2.92, "formation_energy_eV_per_atom": -3.399, "band_gap_eV": 6.85, "least_direct_gap_eV": 6.85, "magnetic_order": "none"}, "structure": {"cell": {"a": 4.763, "c": 3.126}, "sites": [["Mg", "2a", 0, 0, 0], ["F", "4f", 0.3041, 0.3041, 0]], "relaxed_in": "revPBE", "starting_structure": "a measured one from the Crystallography Open Database", "before_relaxation": {"space_group": "P4_2/mnm", "cell": {"a": 4.625, "c": 3.052}, "sites": [["Mg", "2a", 0, 0, 0], ["F", "4f", 0.303, 0.303, 0]]}}, "measured": ["Measured at an unlisted temperature: a = 4.625 Å and c = 3.052 Å (Baur, Acta Crystallographica, 1956; COD 9007434). The relaxed volume is 8.6% larger. In the measured cell, the relaxed fractional coordinates put every atom within 0.01 Å of its measured place."], "notes_on_the_results": {"notes": ["Relaxed MgF₂: space group P4_2/mnm, 6 atoms in the primitive cell, 11.82 Å³ per atom, 2.92 g/cm³", "Neighbours: Mg has 6 F at 2.05 Å [MgF₆ octahedron, angles 80 to 100°]. F has 3 Mg at 2.05 Å. The shortest Mg–Mg distance is 3.13 Å.", "Formation energy: −3.399 eV per atom, from hcp Mg (space group P6_3/mmc) and F₂ molecules.", "Magnetism: no moments survive from a start with parallel spins.", "Band gap (revPBE): 6.85 eV, direct, at Γ."]}, "run_times": {"this_calculation": ["revPBE single point, 2 runs (6 atoms): 2 s (512 k-points) and 3 s (128 k-points, spin-polarised) on 4 vCPUs (Intel Xeon).", "revPBE relaxation (6 atoms, 128 k-points, 8 steps): 5 s on 4 vCPUs (Intel Xeon).", "revPBE single point with band energies, 2 runs (6 atoms, 128 k-points): 1 s (bands at 3 k-points) and 2 s (bands at 93 k-points) on 4 vCPUs (Intel Xeon).", "Together these used 52 vCPU-seconds."]}}